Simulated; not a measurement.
{"formula": "LaYUO6", "space_group": "P-31c", "property": "Bader charges", "method": {"name": "r²SCAN, with Bader's analysis of the density", "program": "our DFT code", "known_error": "In our tests on over 100 crystals, our DFT code's and VASP's mean charges of an element differed by 0.01 e in the median, and by about 0.3 e at most, in perchlorates, where our DFT code's match a calculation with all the electrons."}, "notes": ["A Bader charge is not an oxidation state: in a salt it's usually smaller, and in an alloy it also counts how the atoms share the space.", "Our own script averages the atoms' charges, and gives any maximum of the density on a bond between two like atoms of a non-metal or metalloid to those atoms.", "The values leave out spin–orbit coupling.", "The remaining notes are on the crystal's structure and ground state.", "Where empty 5f levels set the gap, that in r²SCAN can be far narrower than a hybrid functional's, and we haven't tested it against measurement.", "With spin–orbit coupling a gap in r²SCAN is usually too narrow, so it needn't be nearer the real one than the gap without."], "structure": {"cell": {"a": 5.822, "c": 9.788}, "sites": [["La", "2b", 0, 0, 0], ["Y", "2c", "1/3", "2/3", 0.25], ["U", "2d", "2/3", "1/3", 0.25], ["O", "12i", 0.0225, 0.3665, 0.6385]], "relaxed_in": "r²SCAN", "starting_structure": "a calculated one from the Alexandria database"}, "values": {"mean_charges_e": {"La": 2.26, "Y": 2.23, "U": 2.96, "O": -1.24}, "mean_basin_volumes_Å3": {"La": 19.9, "Y": 12.8, "U": 14.4, "O": 16.1}}, "ground_state": {"method": "r²SCAN", "program": "our DFT code", "energy_above_hull_meV_per_atom": 108, "magnetic_order": "none"}, "run_times": {"this_property": ["Our DFT code, r²SCAN single point with Bader charges (18 atoms, 196 k-points): 45 s on 4 vCPUs (Intel Xeon)."]}}